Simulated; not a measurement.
{"formula": "Ti4Ni2Pd3", "space_group": "C2/m", "property": "magnetic ground state among collinear orders", "method": {"name": "r²SCAN", "program": "dft", "known_error": "On metals with no moment on V to Ni or in an f shell in our tests, it told rightly whether a magnet has a net moment or is an antiferromagnet in 4 of 7, gave moments to 7 of 18 that have no magnetic order, and made weak magnets' moments several times too large. Its competing phases and elements may have used any of our builds. Put on one zero, their energies agreed within 0.13 meV per atom in nine of ten, but about one magnetic run in fifty ended in another state."}, "notes": ["The moments are spins alone, and a site's is that within a sphere whose radius is about 0.4 of its atom's shortest bond.", "A label such as Ti1 counts that element's sites, in the structure's order.", "The polarisation is averaged over about 0.1 eV.", "r²SCAN can give a metal moments that are too large, or that the real one lacks, and can choose the wrong order."], "caution": "Some of these results are doubtful; see the notes after them.", "structure": {"cell": {"a": 8.591, "b": 3.754, "c": 8.32, "beta": 104.58}, "sites": [["Ti", "4i", 0.0244, 0, 0.333], ["Ti", "4i", 0.3301, 0, 0.114], ["Ni", "4i", 0.3337, 0, 0.7882], ["Pd", "2a", 0, 0, 0], ["Pd", "4i", 0.3367, 0, 0.4365]], "relaxed_in": "r²SCAN", "starting_structure": "a calculated one from the Alexandria database"}, "values": {"magnetic_order": "ferromagnetic", "kind_of_order_is_decided_in_this_method": false, "net_moment_μB_per_formula_unit": 2.4, "magnetisation_T": 0.22, "site_moments_μB": {"Ti1": 0.23, "Ti2": 0.6, "Ni": 0.06, "Pd1": 0.04}, "spin_polarisation_at_fermi_level_percent": 20, "list_of_orders": [{"order": "spins opposed in none of the Ti2–Ti2 pairs at 2.78 Å, none of the Ti1–Ti1 pairs at 2.91 Å, all of the Ti1–Ti2 pairs at 3.55 Å and all of the Ti2–Ti2 pairs at 3.86 Å", "energy_meV_per_magnetic_atom": -2.1}, {"order": "parallel spins", "energy_meV_per_magnetic_atom": 0}, {"order": "spins opposed in none of the Ti2–Ti2 pairs at 2.78 Å and all at 3.86 Å (0.6 μB on only half of the Ti)", "energy_meV_per_magnetic_atom": 3.1}, {"order": "spins opposed in all of the Ti2–Ti2 pairs at 2.78 Å, none of the Ti1–Ti1 pairs at 2.91 Å, none of the Ti1–Ti2 pairs at 3.55 Å and all of the Ti2–Ti2 pairs at 3.86 Å", "energy_meV_per_magnetic_atom": 49}]}, "ground_state": {"method": "r²SCAN", "program": "dft", "energy_above_hull_meV_per_atom": 81}, "notes_on_the_results": {"notes": ["By their coarse meshes of k-points, the list's energies can be several meV off.", "The magnetic order is undecided, since the lowest states are too close to rank with confidence. One of them has opposed spins and no net moment, and the values are for another.", "No state is clearly lower than this one, of those found from 26 collinear starts. The list's distances and energies, per magnetic atom, are from rougher runs with fewer k-points, on the structure relaxed from parallel spins. With the two compared states relaxed and with the full k-points, the best other state lies 0.5 meV per magnetic atom lower. That is so slight that parallel spins are shown by convention. The list leaves out further states, from +3.3 up. The atoms that count as magnetic here are half of the Ti."]}}